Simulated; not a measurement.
{"formula": "InHfNbO6", "space_group": "P-31c", "property": "elastic stiffness", "method": {"name": "r²SCAN, from the stresses under strains of about 1% with the atoms relaxed, at 0 K", "program": "dft", "known_error": "In our tests of r²SCAN on semiconductors and insulators without moments, the bulk modulus was typically 6% from the measured one (167 crystals), and the shear modulus 4%, mostly too high (57)."}, "notes": ["The constants are the independent ones, in Voigt's notation, with x along a and y in the plane of a and b.", "The first three moduli are a polycrystal's, as Hill's means of Reuss's and Voigt's bounds, and they give the sound speeds and the Debye temperature. The hydrostatic bulk modulus is a single crystal's, in the limit of zero pressure. The minimum conductivity is Cahill's estimate of what vibrations alone would carry in the same solid fully disordered, at high temperature, and isn't the crystal's.", "An elastically stable crystal can still have unstable vibrations.", "The values leave out spin–orbit coupling.", "The remaining notes are on the crystal's structure and ground state.", "In a wide-gap oxide of Ti, V, Nb, Ta, Mo or W, the gap in r²SCAN is typically 0 to 15% below the measured edge of absorption, by our tests."], "values": {"bulk_modulus_GPa": 177, "shear_modulus_GPa": 81.5, "young_modulus_GPa": 212, "poisson_ratio": 0.3, "elastically_stable": true, "elastic_constants_GPa": {"C11": 347, "C12": 161, "C13": 114, "C33": 199, "C44": 76.6, "C15": -3.7}, "density_g_per_cm3": 7.22, "hydrostatic_bulk_modulus_GPa": 167, "bulk_modulus_bounds_GPa": [167, 186], "shear_modulus_bounds_GPa": [80.0, 82.9], "universal_anisotropy_index": 0.29, "bulk_over_shear_modulus": 2.17, "young_moduli_along_x_y_z_GPa": [249, 249, 148], "linear_compressibilities_along_x_y_z_per_TPa": [1.13, 1.13, 3.72], "longitudinal_sound_speed_km_per_s": 6.29, "transverse_sound_speed_km_per_s": 3.36, "mean_sound_speed_km_per_s": 3.75, "debye_temperature_K": 484, "minimum_lattice_thermal_conductivity_W_per_m_K": 1.4}, "structure": {"cell": {"a": 5.307, "c": 9.1}, "sites": [["In", "2b", 0, 0, 0], ["Hf", "2c", "1/3", "2/3", 0.25], ["Nb", "2d", "2/3", "1/3", 0.25], ["O", "12i", 0.0124, 0.3535, 0.6331]], "relaxed_in": "r²SCAN", "starting_structure": "a calculated one from the Alexandria database"}, "ground_state": {"method": "r²SCAN", "program": "dft", "energy_above_hull_meV_per_atom": 101, "magnetic_order": "none"}, "run_times": {"this_property": ["r²SCAN relaxation in a fixed cell for the elastic constants, 5 runs (18 atoms, 144 k-points): from 8 s (2 steps) to 25 s (6 steps) on 16 vCPUs (AMD EPYC), summing to 98 s."]}}